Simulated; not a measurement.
{"formula": "BaSr3Ir", "space_group": "Cmc2_1", "property": "plasma frequency and Fermi velocity", "method": {"name": "r²SCAN+rVV10", "program": "The DFT code and BoltzTraP2 26.3.1", "known_error": "In our tests on 28 metals, its plasma frequencies missed the measured ones by 13% in the median and were mostly too high, most of all in the magnets Fe and FeSn, at 1.7 and 2.6 times the measured."}, "notes": ["BoltzTraP2 interpolated the bands from 92 irreducible k-points. The sums over the Fermi surface are at 300 K, without spin–orbit coupling. The plasma frequency is Drude's, unscreened. All electrons are taken to have one mean free path λ, which isn't calculated. Correlations that make electrons heavier are left out.", "These are the figures of the magnetic order that is given, and can change much with that order."], "caution": "The crystal's structure or ground state is in some doubt; see the notes after the results.", "values": {"plasma_frequency_eV": 1.91, "rms_fermi_velocity_1e5_m_per_s": 3.38, "resistivity_times_mean_free_path_1e-16_ohm_m2": 47.1, "lowest_plasma_frequency_eV": 1.79, "highest_plasma_frequency_eV": 2.11, "resistivity_times_mean_free_path_along_best_axis_1e-16_ohm_m2": 36.5, "resistivity_times_mean_free_path_along_worst_axis_1e-16_ohm_m2": 56.8, "spin_polarisation_of_current_percent": -15}, "structure": {"cell": {"a": 8.526, "b": 15.024, "c": 7.113}, "sites": [["Ba", "4a", 0, 0.0872, 0], ["Sr", "4a", 0, 0.4101, 0.4315], ["Sr", "8b", 0.2462, 0.3248, 0.9637], ["Ir", "4a", 0, 0.244, 0.2102]], "relaxed_in": "r²SCAN+rVV10", "starting_structure": "a calculated one from the Open Quantum Materials Database"}, "ground_state": {"method": "r²SCAN+rVV10", "program": "dft", "energy_above_hull_meV_per_atom": 14, "magnetic_order": "ferromagnetic", "kind_of_order_is_decided_in_this_method": false}, "notes_on_the_results": {"notes": ["The plasma frequency is 2.11 eV along c, 1.81 along b and 1.79 along a, with a root mean square of 1.91.", "The resistivity times λ is 36.5 × 10⁻¹⁶ Ω m² along c, 53.3 along b and 56.8 along a, with a harmonic mean of 47.1.", "The mean plasma frequency is 1.24 eV for the majority spin and 1.45 eV for the minority spin, which add in squares. In these sums the two spins have 0.27 and 0.28 states per eV and atom, with root-mean-square velocities of 3.14 and 3.60 × 10⁵ m/s. With one relaxation time, the current's spin polarisation is 15%, in favour of the minority spin.", "The remaining notes are on the crystal's structure and ground state.", "The magnetic order is undecided, since no order with opposed spins was tried. DFT often gives a metal weak moments that the real one lacks, so this one's may not be real."]}, "run_times": {"this_property": ["r²SCAN+rVV10 single point with band energies, 3 runs (10 atoms, 192 k-points, spin-polarised): from 83 s (bands at 92 k-points) to 2.0 min (bands at 320 k-points) on 16 vCPUs (AMD EPYC), summing to 4.8 min.", "BoltzTraP2, band interpolation and Boltzmann transport, 2 runs (10 atoms): 3 s (12 bands, 92 irreducible k-points) and 4 s (11 bands, 36 irreducible k-points) on 4 vCPUs (AMD EPYC).", "Together these used 78 vCPU-minutes."]}}